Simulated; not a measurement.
{"formula": "PdAuZnIn", "space_group": "F-43m", "property": "relaxed structure and formation energy", "method": {"name": "r²SCAN", "program": "dft", "known_error": "On alloys and other crystals with few anions or none in our tests, it missed measured formation enthalpies by 0.05 eV per atom and volumes by 1.5% on average. Its competing phases and elements may have used any of our builds. Put on one zero, their energies agreed within 0.13 meV per atom in nine of ten, but about one magnetic run in fifty ended in another state."}, "notes": ["A learned potential took the relaxation's first steps, and DFT finished it. No distortion of lower symmetry was looked for, except any that an order of spins or orbitals brings, so the crystal may be unstable against one.", "The values with spin–orbit coupling rest on a further run, with no atom moved. All the others leave it out.", "The hull is built from a list of measured and predicted phases of these elements, in the same method. Most of those were relaxed by a learned potential and then loosely by DFT, which in a few left the potential's cell as it was.", "In our tests the cohesive energies of 22 transition metals missed by 0.4 eV per atom on average, and a compound carries its elements' errors in proportion.", "The states at the Fermi level are averaged over about 0.1 eV.", "The formation energy is relative to fcc Pd (ferromagnetic in r²SCAN, unlike the real metal; the moments lower that metal by about 10 meV per Pd atom), fcc Au, hcp Zn and tetragonal In.", "Our list of phases has no other structure of this formula, so none was compared."], "values": {"formation_energy_eV_per_atom": -0.353, "energy_above_hull_meV_per_atom": 85, "cohesive_energy_eV_per_atom": 3.2, "band_gap_eV": 0.0, "states_at_fermi_level_per_eV_per_atom": 0.27, "unenhanced_sommerfeld_coefficient_mJ_per_K2_per_mol_of_atoms": 0.64, "density_g_per_cm3": 12.05, "volume_Å3_per_atom": 16.66, "magnetic_order": "none", "formation_energy_with_spin_orbit_eV_per_atom": -0.357, "band_gap_with_spin_orbit_eV": 0.0, "states_at_fermi_level_with_spin_orbit_per_eV_per_atom": 0.28, "dimensions_of_bonding": 3, "is_polar": false, "nearest_neighbours_Å": {"Au–Zn": 2.79, "Pd–In": 2.79, "Pd–Zn": 2.79}, "neighbours": {"Pd": "4 In at 2.79 Å, 4 Zn at 2.79 Å and 6 Au at 3.22 Å", "Au": "4 Zn at 2.79 Å, 4 In at 2.79 Å and 6 Pd at 3.22 Å", "Zn": "4 Pd at 2.79 Å, 4 Au at 2.79 Å and 6 In at 3.22 Å", "In": "4 Pd at 2.79 Å, 4 Au at 2.79 Å and 6 Zn at 3.22 Å"}, "lowest_mixture_of_other_formulas": [{"formula": "AuIn", "space_group": "Cmcm", "share_of_atoms": 0.5, "formation_energy_eV_per_atom": -0.28, "structure_is_from": "our own calculations"}, {"formula": "PdZn", "space_group": "P4/mmm", "share_of_atoms": 0.5, "formation_energy_eV_per_atom": -0.596, "structure_is_from": "the Materials Project"}], "energy_above_that_mixture_meV_per_atom": 85}, "structure": {"cell": {"a": 6.435}, "sites": [["Pd", "4a", 0, 0, 0], ["Au", "4b", 0.5, 0.5, 0.5], ["Zn", "4c", 0.25, 0.25, 0.25], ["In", "4d", 0.75, 0.75, 0.75]], "relaxed_in": "r²SCAN", "before_relaxation": {"source": "a calculated one from the Alexandria database", "space_group": "F-43m", "cell": {"a": 6.509}, "sites": [["Pd", "4a", 0, 0, 0], ["Au", "4b", 0.5, 0.5, 0.5], ["Zn", "4c", 0.25, 0.25, 0.25], ["In", "4d", 0.75, 0.75, 0.75]]}}, "notes_on_the_results": {"notes": ["No lower state came from starting with parallel spins."]}, "run_times": {"relaxation_and_ground_state": ["The learned potential PET-MAD, first guess at the structure, which DFT may not use (4 atoms): 14 s on 4 vCPUs (Intel Xeon).", "r²SCAN single point, 4 runs (4 atoms): from 4 s (5×5×5 k-mesh, spin-polarised) to 6 s (8×8×8 k-mesh, spin-polarised, light settings) on 4 vCPUs (AMD EPYC), summing to 19 s.", "r²SCAN relaxation, 2 runs (4 atoms): 6 s (8×8×8 k-mesh, 4 steps) and 15 s (15×15×15 k-mesh, 3 steps) on 4 vCPUs (AMD EPYC).", "r²SCAN single point with band energies (4 atoms, 9×9×9 k-mesh, bands at 132 k-points): 11 s on 4 vCPUs (AMD EPYC).", "r²SCAN single point with density of states (4 atoms, 13×13×13 k-mesh): 13 s on 4 vCPUs (AMD EPYC).", "r²SCAN+SOC single point with density of states (4 atoms, 13×13×13 k-mesh): 12 s on 16 vCPUs (Intel Xeon).", "Together these used 8.4 vCPU-minutes."]}}